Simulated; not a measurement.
{"formula": "KAg2LaCl6", "space_group": "R3", "property": "Bader charges", "method": {"name": "r²SCAN+rVV10, with Bader's analysis of the density", "program": "our DFT code", "known_error": "In our tests on over 100 crystals, our DFT code's and VASP's mean charges of an element differed by 0.01 e in the median, and by about 0.3 e at most, in perchlorates, where our DFT code's match a calculation with all the electrons."}, "notes": ["A Bader charge is not an oxidation state: in a salt it's usually smaller, and in an alloy it also counts how the atoms share the space.", "Our own script averages the atoms' charges, and gives any maximum of the density on a bond between two like atoms of a non-metal or metalloid to those atoms.", "The remaining notes are on the crystal's structure and ground state.", "r²SCAN+rVV10 puts Cu's and Ag's filled d levels too high, so such a compound's gap is typically 1 to 2 eV too narrow, and can close."], "structure": {"cell": {"a": 7.092, "c": 19.1}, "sites": [["K", "3a", 0, 0, 0], ["Ag", "3a", 0, 0, 0.1996], ["Ag", "3a", 0, 0, 0.7104], ["La", "3a", 0, 0, 0.5145], ["Cl", "9b", 0.0209, 0.6831, 0.7812], ["Cl", "9b", 0.0725, 0.3452, 0.2788]], "relaxed_in": "r²SCAN+rVV10", "starting_structure": "a calculated one from the Alexandria database"}, "values": {"mean_charges_e": {"K": 0.87, "Ag": 0.62, "La": 2.13, "Cl": -0.7}, "mean_basin_volumes_Å3": {"K": 21.0, "Ag": 19.6, "La": 21.3, "Cl": 31.9}}, "ground_state": {"method": "r²SCAN+rVV10", "program": "our DFT code", "energy_above_hull_meV_per_atom": 81, "magnetic_order": "none"}, "notes_on_the_results": {"notes": ["The remaining notes are on the crystal's structure and ground state.", "The crystal's relaxation began in space group P1 with 10 atoms in the primitive cell, and ended within 0.03 Å of the higher symmetry of space group R3."]}, "run_times": {"this_property": ["Our DFT code, r²SCAN+rVV10 single point with Bader charges (10 atoms, 168 k-points): 27 s on 16 vCPUs (Intel Xeon)."]}}